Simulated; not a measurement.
{"step": "Ti(cyclo[CCHCHCHCH])* → Ti* + cyclo[CCHCHCHCH]*", "face": "C54-TiSi₂(111)", "about": "Part of a network of reactions for the thermal atomic layer deposition of TiSi2 on itself. The slab was cut from the crystal at rev-vdW-DF2's lattice (a = 4.805, b = 8.267, c = 8.541 Å), and is 6.9 Å thick, with its lowest 42% of atoms held and Si outermost. In rev-vdW-DF2 it had the lowest surface energy of 26 endings of 9 low-index faces that aren't polar, each in its smallest cell, at chemical potentials midway between those of the film's equilibria with its two neighbouring solids. In rev-vdW-DF2's tests of this slab with Cl, CO and an adatom, a finer k-mesh than the energies' moved an energy of adsorption by up to 0.01 eV (1.1%), a wider cell (where the site was the same) by 0.006 eV (0.5%), and more held layers by 0.04 eV (3.5%), where the percentages are of those energies' mean size. The film is taken to be this form of the crystal, though it may grow in another, or be amorphous.", "method": "Plane-wave PAW DFT in our DFT code. rev-vdW-DF2 made the structures and vibrations, from starts that learned potentials proposed, and r²SCAN+rVV10, optB88-vdW and RPBE are single points on those structures. optB88-vdW is close kin to rev-vdW-DF2, so their agreement shows little, and RPBE has no dispersion, so it binds large fragments too weakly. A star marks what is adsorbed. Each fragment is alone in its cell on a clean face, where a film that grows is crowded and rough. Energies are electronic, with no zero-point energy unless they say so. The slab is Ti24Si48, with its lowest 30 atoms held, in a cell of 1.36 nm² by 25 Å, with a dipole correction. Its k-mesh is 2×2 shifted for structures and 3×3 for energies, which are extrapolated from a Gaussian smearing of 0.2 eV. Each energy had a search for lower electronic states. rev-vdW-DF2's also tested for a magnet, and the other methods have spin only where it found one. Wavenumbers are with the slab held still, so by the reduced mass the stretch of a bond to one of its atoms is too low, by up to about half where that atom is much the lighter. Reactants and products are each at their lowest found, and apart, from runs that aren't among those timed here. Atoms count as bonded within 1.22 times the sum of their covalent radii plus 0.1 Å, and hollows of different stacking aren't told apart.", "search": "The learned potential PET-MAD began 32 scans, and refined the lowest, which it also tried at 24 other places. Another learned potential climbed from 32 copies of the lowest tops. DFT tried 3 of the lowest paths, and a lower one may exist. Moves between sites and conformers are taken to be faster than the step. One calculator jumped between all these structures, which is the likely cause of any warning on its trajectory's energy.", "known_errors": ["Against 15 barriers of small molecules on Ru, Rh, Ir and NiAl, derived from measurements (three are those of functionals that match molecular beams, one of them RPBE), the mean absolute error was 0.41 eV (46% of the mean size) in rev-vdW-DF2, 0.50 (55%) in r²SCAN+rVV10, 0.35 (39%) in optB88-vdW and 0.16 (18%) in RPBE. On average rev-vdW-DF2 put the 7 from the gas 0.56 eV (77%) too low, the 5 splittings on the surface 0.29 eV (31%) too low and the 3 recombinations 0.28 eV (22%) too high. In rev-vdW-DF2, 29 differences between them of over 0.2 eV (0.87 on average) were 58% off, and 86% had the right sign. So rev-vdW-DF2 missed our pass mark (0.2 eV and 25%, with differences under 50% off and 85% right in sign). RPBE met it. Trends between faces are barely tested. No measured case had a halogen, a precursor or a large ligand, or was on Mo or a silicide.", "In all 26 whole reactions that were checked against tabulated enthalpies (of metal halides, carbonyls and RuO₄), all four methods put the way from the gaseous precursor to the film too far uphill, by a mean 1.6 to 1.9 eV a molecule (47% to 57% of the mean size). Their spread doesn't show this error, and how it's shared among the steps is unknown.", "A random 162 steps were searched again on PET-MAD alone, about three times as hard and from another seed. In rev-vdW-DF2 its top was over 0.1 eV lower (about 14% of a typical barrier) in 24, and that much higher in 11. Only 10 of the lower ones were converged saddles that lead to the products, and those were at most 0.5 eV lower.", "As a test of the program alone, VASP made r²SCAN+rVV10 single points on the same structures for 1099 steps of smaller fragments without spin. Its barriers differed from our DFT code's by a mean 0.004 eV (0.6% of their mean size), and by at most 0.03."], "outcome": "The top is a saddle that was converged on DFT's forces, with a negative curvature along its mode. DFT relaxations from its two sides gave the structures before and after it. Those could stop at 0.05 eV/Å, so either may be a shelf and no true minimum.", "top_above_the_reactants_eV": {"rev-vdW-DF2": 2.37, "r²SCAN+rVV10": 2.42, "optB88-vdW": 2.28, "RPBE": 1.99, "range": "0.43 eV, 19% of their mean size (0.14 eV without RPBE)"}, "reaction_energy_eV": {"rev-vdW-DF2": 1.42, "r²SCAN+rVV10": 1.46, "optB88-vdW": 1.43, "RPBE": 1.7, "range": "0.28 eV, 19% of their mean size (0.04 eV without RPBE)", "signs": "agree"}, "rates": {"about": "By transition-state theory, at kT/h over the highest in free energy of the top and the two sides, with no tunnelling, diffusion or count of equivalent paths. Where two fragments meet, a constant is per site, and is to be multiplied by both coverages. The adsorbate's atoms vibrate harmonically on a rigid slab, with imaginary modes and those under 50 cm⁻¹ raised to that, which understates the entropy of what is loosely bound.", "°C": [200, 300, 400], "forward": {"rev-vdW-DF2_zero_point_change_to_the_top_eV": -0.07, "rev-vdW-DF2_prefactor_over_the_top_at_300_°C_per_s": "3.9e+13", "log10_rate_constant_per_s": {"rev-vdW-DF2": [-11.0, -6.6, -3.6], "r²SCAN+rVV10": [-11.5, -7.0, -3.9], "optB88-vdW": [-10.0, -5.8, -2.9], "RPBE": [-6.9, -3.3, -0.7], "range": [4.6, 3.7, 3.2], "range_without_RPBE": [1.5, 1.2, 1.0]}}, "backward": {"rev-vdW-DF2_zero_point_change_to_the_top_eV": -0.07, "rev-vdW-DF2_prefactor_over_the_top_at_300_°C_per_s": "7.4e+13", "log10_rate_constant_per_s": {"rev-vdW-DF2": [4.5, 6.2, 7.4], "r²SCAN+rVV10": [4.4, 6.1, 7.4], "optB88-vdW": [5.6, 7.1, 8.1], "RPBE": [11.5, 12.0, 12.3], "range": [7.1, 5.9, 4.9], "range_without_RPBE": [1.2, 1.0, 0.7]}}}, "in_rev-vdW-DF2": {"apart": {"Ti(cyclo[CCHCHCHCH])*": "Ti to 4 Si and 2 Ti; C to 1 Si", "Ti*": "Ti to 4 Si and 2 Ti", "cyclo[CCHCHCHCH]*": "C to 1 Si and 1 Ti; C to 1 Ti (×4)"}, "along_the_path": {"before": {"eV_against_the_top_on_the_structures_mesh": -2.37, "parting_Ti1–C2_Å": 2.3, "bonded": "Ti to 4 Si and 2 Ti; C to 1 Si"}, "top": {"eV_against_the_top_on_the_structures_mesh": 0.0, "parting_Ti1–C2_Å": 3.35, "bonded": "Ti to 4 Si and 2 Ti; C to 1 Si"}, "after": {"eV_against_the_top_on_the_structures_mesh": -0.86, "parting_Ti1–C2_Å": 4.14, "bonded": "Ti to 4 Si and 2 Ti; C to 1 Si and 1 Ti; C to 1 Si"}}, "at_the_top": {"bonds_to_the_slab_Å": {"Ti1–Si(s)": [2.57, 2.59, 2.59, 2.64], "Ti1–Ti(s)": [2.59, 3.17], "C2–Si(s)": [1.81]}, "own_bonds_Å": {"C2–C3": 1.47, "C3–C5": 1.38, "C5–C7": 1.44, "C2–C9": 1.44, "C7–C9": 1.39}, "bader_charge_e": -0.03, "bader_charges_e": {"Ti1": 1.0, "C2": -0.87, "C3": -0.09, "C5": -0.05, "C7": -0.04, "C9": -0.06}, "work_function_eV": {"clean": 4.68, "with_it": 4.75}, "d_band_centre_of_the_bonded_atoms_when_clean_eV": 1.08, "moment_of_the_cell_μB": 0.38, "largest_move_of_a_slab_atom_Å": 0.36, "wavenumbers_cm-1": "29i 46 60 135 180 195 207 208 266 548 599 668 712 776 834 846 872 986 1028 1055 1087 1170 1255 1324 1382 1457 3104 3110 3124 3132", "structure_Å": "Ti1 0.00 0.00 0.62; C2 1.05 -2.85 2.02; C3 -0.18 -3.39 2.61; H4 -1.16 -3.39 2.13; C5 0.13 -3.87 3.87; H6 -0.57 -4.34 4.56; C7 1.53 -3.64 4.11; H8 2.06 -3.91 5.02; C9 2.09 -3.02 3.00; H10 3.13 -2.73 2.87; Ti(s) -0.25 0.20 -1.96; Ti(s) 2.67 -0.57 -0.99; Si(s) 1.55 1.72 -0.49; Si(s) -1.08 -2.02 -0.60; Si(s) -1.98 1.58 0.08; Si(s) 1.21 -2.33 0.30"}}, "doubts": ["Some of these results are doubtful; see the notes after them."], "notes_on_the_results": {"doubts": ["cyclo[CCHCHCHCH]* moves an atom of the slab by 1.14 Å, so it doesn't simply lie on the face as that was cut."]}, "run_times": ["a search for a fragment's poses with the learned potential PET-MAD (82 atoms): 840 s on 16 vCPUs (AMD EPYC).", "a search for a step's saddles with the learned potential PET-MAD (82 atoms): 1,559 s on 16 vCPUs (AMD EPYC).", "rev-vdW-DF2 search for a saddle and its ends in our DFT code, with the learned potential PET-MAD choosing the steps, 2 runs (82 atoms): 994 to 1,219 s each on 16 vCPUs (AMD EPYC).", "rev-vdW-DF2 relaxation of a slab in our DFT code (72 atoms): 25 s on 16 vCPUs (AMD EPYC).", "rev-vdW-DF2 single point on a slab in our DFT code, with a search for lower electronic states, 3 runs (72 to 82 atoms): 14 to 322 s each on 16 vCPUs (AMD EPYC).", "r²SCAN+rVV10 single point on a slab in our DFT code, with a search for lower electronic states, 2 runs (72 to 82 atoms): 85 to 398 s each on 16 vCPUs (AMD EPYC).", "optB88-vdW single point on a slab in our DFT code, with a search for lower electronic states, 2 runs (72 to 82 atoms): 27 to 181 s each on 16 vCPUs (AMD EPYC).", "RPBE single point on a slab in our DFT code, with a search for lower electronic states, 2 runs (72 to 82 atoms): 19 to 158 s each on 16 vCPUs (AMD EPYC).", "searches for saddles and their ends with a learned potential, and not DFT (82 atoms): 43 s on one shared H100.", "rev-vdW-DF2 force constants of an adsorbate by finite differences in our DFT code, 2 runs (82 atoms): 806 to 1,077 s each on 16 vCPUs (AMD EPYC)."]}